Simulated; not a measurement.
{"formula": "Li8Hg3", "space_group": "R-3m", "property": "plasma frequency and Fermi velocity", "method": {"name": "r²SCAN", "program": "The DFT code and BoltzTraP2 26.3.1", "known_error": "In our tests on 28 metals, its plasma frequencies missed the measured ones by 13% in the median and were mostly too high, most of all in the magnets Fe and FeSn, at 1.7 and 2.6 times the measured."}, "notes": ["BoltzTraP2 interpolated the bands from 306 irreducible k-points. The sums over the Fermi surface are at 300 K, without spin–orbit coupling. The plasma frequency is Drude's, unscreened. All electrons are taken to have one mean free path λ, which isn't calculated. Correlations that make electrons heavier are left out."], "structure": {"cell": {"a": 4.592, "c": 31.082}, "sites": [["Li", "6c", 0, 0, 0.0899], ["Li", "6c", 0, 0, 0.1803], ["Li", "6c", 0, 0, 0.2713], ["Li", "6c", 0, 0, 0.3631], ["Hg", "3a", 0, 0, 0], ["Hg", "6c", 0, 0, 0.452]], "relaxed_in": "r²SCAN", "starting_structure": "a calculated one from the Open Quantum Materials Database"}, "values": {"plasma_frequency_eV": 5.66, "rms_fermi_velocity_1e5_m_per_s": 7.7, "resistivity_times_mean_free_path_1e-16_ohm_m2": 12.7, "lowest_plasma_frequency_eV": 5.17, "highest_plasma_frequency_eV": 5.89, "resistivity_times_mean_free_path_along_best_axis_1e-16_ohm_m2": 11.5, "resistivity_times_mean_free_path_along_worst_axis_1e-16_ohm_m2": 16.1}, "ground_state": {"method": "r²SCAN", "program": "dft", "energy_above_hull_meV_per_atom": 4, "magnetic_order": "none"}, "notes_on_the_results": {"notes": ["The plasma frequency is 5.89 eV in the ab plane and 5.17 along c, with a root mean square of 5.66. On their own k-mesh, these sums have 0.36 states per eV and atom at the Fermi level.", "The resistivity times λ is 11.5 × 10⁻¹⁶ Ω m² in the ab plane and 16.1 along c, with a harmonic mean of 12.7."]}, "run_times": {"this_property": ["r²SCAN single point with band energies (11 atoms, 338 k-points, bands at 50 k-points): 24 s on 4 vCPUs (Intel Xeon).", "r²SCAN single point with band energies, 4 runs (11 atoms, 338 k-points): from 4 s (bands at 144 k-points) to 14 s (bands at 320 k-points) on 16 vCPUs, summing to 41 s.", "BoltzTraP2, band interpolation and Boltzmann transport, 3 runs (11 atoms, 6 bands): from 12 s (306 irreducible k-points) to 15 s (50 irreducible k-points) on 4 vCPUs (AMD EPYC), summing to 41 s.", "Together these used 15 vCPU-minutes."]}}